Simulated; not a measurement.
{"property": "adsorption energy", "adsorbate": "NH2", "adsorbate_name": "amino radical", "adsorbate_formula": "H2N", "surface": "bare Cu₂O(111)", "series": ["Adsorption of NHx on bare Cu₂O(111), changing the number of H", "Adsorption of the radicals CH3, NH2, OH and F on bare Cu₂O(111), changing the element", "Adsorption of NH2 on bare oxides, changing the oxide"], "definition": "The energy of the slab with one adsorbate, less those of the relaxed clean slab and the free adsorbate, so that a negative one means binding. It has no zero-point, thermal or spin–orbit term.", "method": "Plane-wave PAW DFT, with a dipole correction and Gaussian smearing of 0.01 eV, extrapolated to none. r²SCAN+rVV10 relaxed the slabs at a cutoff of 570 eV with the Γ point. rev-vdW-DF2, RPBE-D3, HSE06-D3 and ωB97M-V are self-consistent single points on those structures, at 510 eV (570 for ωB97M-V). D3 is the dftd3 library's, with zero damping for RPBE and Becke–Johnson damping for HSE06. The free adsorbate is in a box, at Γ. The DFT code's cutoffs are the middle of a smooth edge, and its single points have its search for lower electronic states. Its runs with the adsorbate are spin-polarised, with the total moment held.", "slab": "The slab was cut from the bulk crystal, with 4 trilayers, of which the lowest 2 are held. Its back is bare and relaxed. Its cell has 32 O and 64 Cu, and one adsorbate on one side, which is 0.81 per nm².", "search": "The learned potential PET-MAD with D3 proposed poses from 80 starts and 24 further moves. DFT took a few steps in 10 trials, and went on to relax 2. The search was for the whole molecule, and didn't look for its reactions, whose products may lie much lower. Starts were put in contact, so a barrier may lie between the gas and a structure here.", "known_errors": "Against 25 measured energies of small molecules on bare MgO, TiO₂ and ZnO, r²SCAN+rVV10 passed our check. It missed them by 0.12 eV on average (20% of their mean), always binding too strongly, and changes between like cases by 0.08 eV (23%). The other methods' errors in the energies were 9% in rev-vdW-DF2, 17% in RPBE-D3, 24% in HSE06-D3 and 19% in ωB97M-V. None of those adsorbates was a radical or a reactive fragment, so this case counts as unchecked. In 76 adsorptions of molecules on silicon and, less often, its oxide and nitride, mostly weak ones, the mean differences from our values corrected to CCSD(T) were 8% (0.05 eV) for r²SCAN+rVV10, 10% for rev-vdW-DF2, 12% for ωB97M-V, 15% for RPBE-D3 and 17% for HSE06-D3. In 70 random cases, two searches that were at least as thorough as this one differed by over 0.05 eV in five (by up to 1.2 eV, or about 50%), and in a sixth only one of them found a minimum with the molecule whole. So a lower structure is missed in a few per cent or more. In 25 cases, 1.3 to 2 times the area moved the energy by 0.02 eV on average (1%), and 0.19 at most. In 27 cases on nine crystalline faces, a slab half as thick again moved it by 0.01 eV on average (1%) and 0.08 at most, but on rutile TiO₂(110) the thickness moved it by up to 0.3 eV (12%).", "notes": ["This is the stoichiometric face, whose singly bonded Cu have sunk sideways, 1.6 Å from their sites, and move easily. A face without them may be more stable, and wasn't tried.", "The energies here count from a higher, metastable form."], "doubts": ["Some of these results are doubtful; see the notes after them."], "adsorption_energy_eV": {"r²SCAN+rVV10": -2.85, "rev-vdW-DF2": -2.78, "RPBE-D3": -2.7, "HSE06-D3": -2.78, "ωB97M-V": -2.8}, "agreement": "The 5 functionals agree on the sign. They span 0.15 eV, or 5% of r²SCAN+rVV10's value.", "in_r²SCAN+rVV10": {"geometry": {"about": "A bond here is a distance within 0.4 Å of the sum of two covalent radii, or 0.3 Å with H.", "binding": "Its N is bonded to 2 Cu of the surface.", "bonds_to_the_surface": {"adsorbate N (which had bonds to 2 H) to surface Cu (which had bonds to 1 O)": {"ang": [1.85], "bond_index_ICOBI": [0.48]}, "adsorbate N (which had bonds to 2 H) to surface Cu (which had bonds to 2 O)": {"ang": [2.0], "bond_index_ICOBI": [0.37]}}, "height_of_its_lowest_N_over_the_outermost_O_ang": 0.77, "its_most_changed_bonds_free_and_adsorbed_ang": {"N–H": [[1.026, 1.015], [1.026, 1.016]]}, "angles_free_and_adsorbed_deg": {"at its bonded N": [[102.8], [108.1]]}, "largest_move_in_the_slab_but_for_H_ang": {"Cu": 1.06}, "shortest_distance_to_its_periodic_images_ang": 10.56}, "parts_of_the_energy_eV": {"straining_the_slab": 0.44, "straining_the_adsorbate": 0.03, "joining_the_two_in_those_shapes": -3.32}, "rVV10's_term_within_the_whole_eV": -0.13, "bader_charges_e": {"net_on_the_adsorbate's_atoms": -0.39, "at_its_closest_bonds_before_and_after": {"surface Cu (which had bonds to 1 O)": [0.32, 0.53], "adsorbate N (which had bonds to 2 H)": [-0.67, -1.15], "surface Cu (which had bonds to 2 O)": [0.63, 0.92]}}, "dipole_of_the_free_adsorbate_debye": 1.77, "shift_of_the_vacuum_level_on_adsorption_eV": -0.28, "moments_muB": {"free_adsorbate": 1.0, "clean_slab": 0.0, "slab_with_the_adsorbate": 1.0, "of_which_on_the_adsorbate_by_hirshfeld": 0.16, "largest_on_an_atom_of_the_slab": {"Cu": 0.46}}, "vibrations": {"about": "Harmonic and unscaled. The slab is fixed but for atoms bonded to the adsorbate (unless 6.5 or more times as heavy as their partner), so some modes are partly the slab's. The zero-point change is with all of it fixed. The adsorbed list has only modes with over 12% of their kinetic energy on the adsorbate. Modes against the surface are rough, and those under 100 cm⁻¹ aren't listed.", "free_per_cm": [3455, 3361, 1531], "adsorbed_per_cm": [3543, 3448, 1543, 727, 713, 611, 574, 383, 215, 189], "change_of_zero_point_energy_on_adsorption_eV": 0.2}, "structure": {"about": "In Å, from the slab's nearest atom, with z along the outward normal.", "cell_ang": [[11.965, 0.0, 0.0], [-5.982, 10.362, 0.0], [0.0, 0.0, 26.0]], "adsorbate": ["N -0.43 -0.97 1.51", "H 0.34 -1.37 2.03", "H -1.10 -0.58 2.17"], "nearest_atoms_of_the_slab": ["Cu 0.00 0.00 0.00", "Cu -1.38 -2.29 0.33", "O -3.10 -1.81 0.79", "Cu 1.84 -2.37 -0.07", "O 0.17 -3.14 -0.31", "Cu -3.24 -0.16 0.06", "O 3.36 -1.71 0.63", "Cu -1.43 2.38 0.26", "O 0.20 0.63 -1.72", "O -3.02 1.63 -0.33", "Cu 3.34 -0.02 0.00"]}}, "orbital_levels_from_the_vacuum_eV": {"about": "A thin slab's edges differ from a thick crystal's, and may be those of either face. An empty level within 1.2 eV of the vacuum is left out.", "r²SCAN+rVV10": {"clean_slab_over_the_whole_zone": {"highest_filled": -5.16, "lowest_empty": -4.29}, "free_adsorbate": {"highest_filled": -7.51, "lowest_empty": -3.56}, "with_the_adsorbate_on_the_mesh": {"highest_filled": -4.89, "lowest_empty": -4.44, "shares_of_those_on_the_adsorbate": [0.01, 0.14]}}, "HSE06": {"clean_slab_over_the_whole_zone": {"highest_filled": -5.8, "lowest_empty": -3.76}, "free_adsorbate": {"highest_filled": -8.4, "lowest_empty": -3.23}, "with_the_adsorbate_on_the_mesh": {"highest_filled": -5.45, "lowest_empty": -3.85, "shares_of_those_on_the_adsorbate": [0.01, 0.14]}}}, "notes_on_the_results": {"doubts": ["An atom of the slab more than 5 Å from the adsorbate moved by 0.6 Å, so the value may depend on the size of the cell."]}, "runs_below": "They are those on the slab with its adsorbate, and any that ran out of memory. The references' had like inputs, and are left out with their warnings. The first steps were stopped after six on purpose, which the DFT code can call a failure.", "run_times": ["search for poses with the learned potential PET-MAD-S 1.6.0 and D3 (99 atoms): 405 s on 16 vCPUs (AMD EPYC).", "r²SCAN+rVV10 first steps from several poses in the DFT code, 3 runs (99 atoms): 281 to 697 s each on 8 vCPUs (AMD EPYC).", "r²SCAN+rVV10 relaxation, 2 runs (99 atoms): 69 to 150 s each on 8 vCPUs (AMD EPYC).", "r²SCAN+rVV10 forces at displaced structures, for vibrations, in the DFT code (99 atoms): 2,038 s on 8 vCPUs (AMD EPYC).", "r²SCAN+rVV10 single point (99 atoms): 301 s on 8 vCPUs (AMD EPYC).", "rev-vdW-DF2 and RPBE single points (99 atoms): 173 s on 8 vCPUs (AMD EPYC).", "run in the DFT code that needed more memory, 2 runs: 425 to 577 s each on 8 vCPUs (AMD EPYC).", "HSE06 single point (99 atoms): 936 s on 16 vCPUs (AMD EPYC).", "ωB97M-V single point (99 atoms): 3,220 s on 16 vCPUs (Intel Xeon)."]}